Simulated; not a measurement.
{"formula": "Na6FeBr6Cl2", "space_group": "Fm-3m", "property": "band gap", "method": {"name": "HSE06, without phonons or spin–orbit coupling", "program": "dft", "known_error": "In our tests on 44 magnetic insulators of 3d metals, HSE06 missed the measured gap, mostly an edge of absorption, by 0.7 eV on average, and was usually too wide."}, "notes": ["Whether the gap is direct is judged in the zone of the magnetic cell, which is twice as large as the crystal's primitive cell and folds its bands.", "Excitations within a partly filled d shell can absorb light far below this gap.", "The remaining notes are on the crystal's structure and ground state.", "r²SCAN+U+rVV10 can choose the wrong magnetic order, or give one to a crystal that really has none."], "structure": {"cell": {"a": 11.507}, "sites": [["Na", "24d", 0, 0.25, 0.25], ["Fe", "4a", 0, 0, 0], ["Br", "24e", 0.2325, 0, 0], ["Cl", "8c", 0.25, 0.25, 0.25]], "relaxed_in": "r²SCAN+U+rVV10 (U = 2.5 eV on Fe)", "starting_structure": "a calculated one, made by putting other elements into a structure from the Materials Project or the Crystallography Open Database and relaxing it with the learned potential PET-OMat"}, "values": {"band_gap_eV": 3.89, "gap_type": "direct", "least_direct_gap_eV": 3.89, "sizes_of_the_largest_moments_within_atomic_spheres_μB": {"Fe": 3.67}}, "ground_state": {"method": "r²SCAN+U+rVV10", "program": "dft", "energy_above_hull_meV_per_atom": 14, "band_gap_eV": 3.24, "magnetic_order": "antiferromagnetic"}, "notes_on_the_results": {"notes": ["The remaining notes are on the crystal's structure and ground state.", "The spins lie 8.1 Å or more apart and hardly couple, so they would be paramagnetic at all but the lowest temperatures."]}, "run_times": {"this_property": ["HSE06 single point with band energies (30 atoms, 8 k-points, bands at 3 k-points, spin-polarised): 69 s on 32 vCPUs (Intel Xeon)."]}}